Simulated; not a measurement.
{"formula": "CuZn(SeO3)2", "space_group": "P2_1/c", "property": "magnetic ground state among collinear orders", "method": {"name": "r²SCAN", "program": "dft", "known_error": "On insulators without a U in our tests, it told rightly whether a magnet has a net moment or is an antiferromagnet in 124 of 135, missed measured ordered moments by 0.4 μB on average, and gave an order to 9 of 22 that really have none. Its competing phases and elements may have used any of our builds. Put on one zero, their energies agreed within 0.13 meV per atom in nine of ten, but about one magnetic run in fifty ended in another state."}, "notes": ["The moments are spins alone, and a site's is that within a sphere whose radius is about 0.4 of its atom's shortest bond.", "A label such as O1 counts that element's sites, in the structure's order.", "r²SCAN binds monovalent Cu in oxides too weakly against divalent Cu and the metal, by about 0.1 eV for each Cu atom in our test against measurement. So it makes Cu₂O unstable against CuO and Cu, though the real one is stable."], "caution": "Some of these results are doubtful; see the notes after them.", "values": {"magnetic_order": "ferromagnetic", "kind_of_order_is_decided_in_this_method": false, "net_moment_μB_per_formula_unit": 1.0, "magnetisation_T": 0.1, "site_moments_μB": {"Cu": 0.68, "O1": 0.06, "O2": 0.07}, "list_of_orders": [{"order": "parallel spins", "energy_meV_per_magnetic_atom": 0}, {"order": "spins opposed in all of the Cu–Cu pairs at 5.24 Å, none at 5.39 Å and none at 5.95 Å", "energy_meV_per_magnetic_atom": 0.0}, {"order": "spins opposed in half of the Cu–Cu pairs at 5.24 Å, 1/4 at 5.39 Å and half at 5.95 Å", "energy_meV_per_magnetic_atom": 0.9}, {"order": "spins opposed in none of the Cu–Cu pairs at 5.24 Å, half at 5.39 Å and all at 5.95 Å", "energy_meV_per_magnetic_atom": 1.6}]}, "structure": {"cell": {"a": 5.241, "b": 5.951, "c": 8.993, "beta": 123.53}, "sites": [["Cu", "2a", 0, 0, 0], ["Zn", "2d", 0.5, 0, 0.5], ["Se", "4e", 0.2579, 0.039, 0.7549], ["O", "4e", 0.0652, 0.5732, 0.7394], ["O", "4e", 0.1827, 0.1982, 0.5752], ["O", "4e", 0.4683, 0.7031, 0.5742]], "relaxed_in": "r²SCAN", "starting_structure": "a calculated one from the Alexandria database"}, "ground_state": {"method": "r²SCAN", "program": "dft", "energy_above_hull_meV_per_atom": 41}, "notes_on_the_results": {"notes": ["By their coarse meshes of k-points, the list's energies can be several meV off.", "The magnetic order is undecided, since the lowest states are too close to rank with confidence. One of them has opposed spins and no net moment, and the values are for another.", "This is the lowest state found from ten collinear starts. The list's distances and energies, per Cu, are from rougher runs with fewer k-points, on the structure relaxed from parallel spins. With the full k-points, and relaxed only where that promised a gain, the best other state lies within 0.1 meV per Cu of it. The gap depends on the order: in r²SCAN and on the same k-points, another state, with opposed spins and no net moment, has a gap that is 0.09 eV wider. In the rougher runs, an opposed order at +1.6 meV per Cu has a gap in r²SCAN that is 0.16 eV wider than parallel spins'. The list leaves out further states, from +1.7 up.", "Without a U, the gap in r²SCAN of a compound with moments on an open d shell can be several times too narrow."]}}